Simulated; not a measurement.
{"guest": "F", "face": "δ-Ni₂Si(100)", "about": "F in place of Ni, from the face inwards. That bears on whether it gathers at the face of a growing film of Ni2Si, or is buried in it. The face was cut from the crystal with a = 5.02, b = 3.71, c = 7.04 Å, with Ni outermost.", "method": "Plane-wave PAW DFT in VASP 6.6.1, with its usual datasets at 450 eV. rev-vdW-DF2 made the structures, from the proposals of the learned potential PET-MAD. RPBE, BEEF-vdW and r²SCAN+rVV10 are single points on those, with all lengths scaled to each one's own lattice. The face is an ideal one, in a small cell with no other defect, and energies are electronic unless they say otherwise. The slab is Ni40Si20, 11.9 Å thick with its lowest 24 atoms held, in a cell of 0.52 nm² by 25.6 Å. Its k-mesh is 3×3 for structures and 4×5 shifted for energies, which are extrapolated from a Gaussian smearing of 0.2 eV, and have a dipole correction. The slab's runs have no spin, and each state was tested for a magnet from one start in rev-vdW-DF2. As the clean slab relaxed, an atom moved by 0.44 Å from the ideal cut. Against rev-vdW-DF2's, lengths are +1.2% in RPBE, +0.7% in BEEF-vdW, -0.9% in r²SCAN+rVV10. The guest is counted from HF less ½ H2, in the gas, and the atom that it replaces from ferromagnetic solid Ni, which needn't be in equilibrium with this compound.", "search": "One Ni atom was replaced in each of 4 of its planes, which belong to 2 unlike sublattices. Energies are compared within each. At each site, PET-MAD relaxed 32 starts up to 1.5 Å off the site, and DFT the lowest one or two that stayed within 2.4 Å of it and left the other atoms on theirs. Any structure in which whole planes of the film had slid was set aside, even if lower, since these values are for the unfaulted film. The guest may be lower between the atoms, on top of the face, or where a neighbour has filled the site, none of which is sought here, and nor is any barrier.", "known_errors": ["Our check against measurements, mostly quoted ones, had only lone atoms in pure metals, with no halogen and only two on a lattice site. It added the interstitials' zero-point energies. For the deepest H's energy against the enthalpy of solution in the bulk, in 14 cases (H), rev-vdW-DF2 was off by a mean 0.11 eV (24% of their mean size), and by 21% in the changes between them, which met our mark. The first figure is 42% in RPBE, 52% in BEEF-vdW and 23% in r²SCAN+rVV10. For the face's state against the deepest, beside the enthalpy of segregation, in 15 cases (C, S, Si and H), rev-vdW-DF2 was off by a mean 0.29 eV (23% of their mean size), and by 56% in the changes between them, which missed our mark. The first figure is 25% in RPBE, 25% in BEEF-vdW and 30% in r²SCAN+rVV10. Those on a lattice site were off by 0.70 eV (50%) and 0.75 eV (79%), against measurements that we had marked beforehand as weak.", "In random samples, the differences between a case's states and tops moved by a mean 0.01 eV (1% of their mean size) and at most 0.10 eV, in 174 cases, with two more k-points each way in rev-vdW-DF2. Lone atoms' formation energies then moved by a mean 0.01 eV (1% of their mean size) and at most 0.14 eV, in 171 cases. The Bader charges' grid wasn't tested.", "Our DFT code, a second code with its own datasets, differed on the energies between states and tops by a mean 0.02 eV (1% of their mean size) and at most 0.14 eV, in 122 cases, and in r²SCAN+rVV10 by a mean 0.02 eV (1% of their mean size) and at most 0.15 eV, in 122 cases. It didn't repeat the formation energies.", "On lattice sites, a larger slab moved those differences in rev-vdW-DF2 by a mean 0.11 eV (13% of their mean size) and at most 0.53 eV, in 18 cases, and the formation energies by a mean 0.09 eV (5% of their mean size) and at most 0.59 eV, in 20 cases.", "Between the atoms, a larger slab moved those differences in rev-vdW-DF2 by a mean 0.08 eV (4% of their mean size) and at most 0.37 eV, in 9 cases, and the formation energies by a mean 0.05 eV (4% of their mean size) and at most 0.20 eV, in 9 cases.", "With three times the starts, on the same potential, 1 of 119 states and 1 of 15 tops were new or over 0.05 eV lower."], "sites": [{"site_under_the_outermost_atoms_Å": 0.0, "sublattice": "A", "the_guest_lies": "beside or over the vacancy, rather than in it", "formation_energy_eV": {"rev-vdW-DF2": -0.78, "RPBE": -0.53, "BEEF-vdW": -0.74, "r²SCAN+rVV10": -0.9, "range": "0.37 eV, 50% of their mean size", "signs": "agree"}, "energy_over_that_at_4.4_Å_eV": {"rev-vdW-DF2": -3.79, "RPBE": -3.91, "BEEF-vdW": -3.93, "r²SCAN+rVV10": -4.13, "range": "0.34 eV, 9% of their mean size", "signs": "agree"}, "in_rev-vdW-DF2": {"move_off_the_site_Å": 2.17, "height_over_the_clean_face's_outermost_atoms_Å": 1.02, "nearest_neighbours_Å": {"Si": [1.64]}, "bader_charge_e": -0.84, "largest_move_of_a_film_atom_Å": 0.24, "it_and_its_neighbours_Å": "F 0.00 0.00 1.02; Si -0.24 -0.12 -0.60"}}, {"site_under_the_outermost_atoms_Å": 0.7, "sublattice": "B", "the_guest_lies": "beside or over the vacancy, rather than in it", "formation_energy_eV": {"rev-vdW-DF2": -0.35, "RPBE": -0.12, "BEEF-vdW": -0.34, "r²SCAN+rVV10": -0.43, "range": "0.31 eV, 100% of their mean size", "signs": "agree"}, "energy_over_that_at_3.8_Å_eV": {"rev-vdW-DF2": -2.96, "RPBE": -3.14, "BEEF-vdW": -3.14, "r²SCAN+rVV10": -3.17, "range": "0.21 eV, 7% of their mean size", "signs": "agree"}, "in_rev-vdW-DF2": {"move_off_the_site_Å": 2.1, "height_over_the_clean_face's_outermost_atoms_Å": 0.87, "nearest_neighbours_Å": {"Si": [1.64]}, "bader_charge_e": -0.86, "largest_move_of_a_film_atom_Å": 0.22, "it_and_its_neighbours_Å": "F 0.00 0.00 0.87; Si 0.81 0.43 -0.49"}}, {"site_under_the_outermost_atoms_Å": 3.8, "sublattice": "B", "the_guest_lies": "beside or over the vacancy, rather than in it", "formation_energy_eV": {"rev-vdW-DF2": 2.61, "RPBE": 3.02, "BEEF-vdW": 2.81, "r²SCAN+rVV10": 2.73, "range": "0.41 eV, 15% of their mean size", "signs": "agree"}, "in_rev-vdW-DF2": {"move_off_the_site_Å": 0.88, "height_over_the_clean_face's_outermost_atoms_Å": -3.12, "nearest_neighbours_Å": {"Si": [1.75]}, "bader_charge_e": -0.9, "largest_move_of_a_film_atom_Å": 0.3, "it_and_its_neighbours_Å": "F 0.00 0.00 -3.12; Si -1.48 -0.78 -3.63"}}, {"site_under_the_outermost_atoms_Å": 4.4, "sublattice": "A", "the_guest_lies": "in the site", "formation_energy_eV": {"rev-vdW-DF2": 3.01, "RPBE": 3.37, "BEEF-vdW": 3.19, "r²SCAN+rVV10": 3.23, "range": "0.36 eV, 11% of their mean size", "signs": "agree"}, "in_rev-vdW-DF2": {"move_off_the_site_Å": 0.62, "height_over_the_clean_face's_outermost_atoms_Å": -4.06, "nearest_neighbours_Å": {"Si": [1.8]}, "bader_charge_e": -0.89, "largest_move_of_a_film_atom_Å": 0.27, "it_and_its_neighbours_Å": "F 0.00 0.00 -4.06; Si 1.50 0.75 -3.42"}}], "doubts": ["Some of these results are doubtful; see the notes after them."], "notes_on_the_results": {"doubts": ["The clean slab may be a magnet, as its test with spin gave no usable energy."]}, "run_times": ["rev-vdW-DF2 single points on a crystal at several volumes in VASP, 2 runs (1 to 12 atoms): 356 to 1,033 s each on 16 vCPUs (AMD EPYC).", "RPBE single points on a crystal at several volumes in VASP, 2 runs (1 to 12 atoms): 41 to 621 s each on 16 vCPUs (AMD EPYC).", "BEEF-vdW single points on a crystal at several volumes in VASP, 2 runs (1 to 12 atoms): 380 to 1,097 s each on 16 vCPUs (AMD EPYC).", "r²SCAN+rVV10 single points on a crystal at several volumes in VASP, 2 runs (1 to 12 atoms): 106 to 1,146 s each on 16 vCPUs (AMD EPYC).", "a search with the learned potential PET-MAD, 5 runs (60 atoms): 56 to 87 s each on 16 vCPUs (AMD EPYC, Intel Xeon).", "rev-vdW-DF2 relaxation of a slab in VASP, with the learned potential PET-MAD choosing the steps, 10 runs (60 atoms): 646 to 1,276 s each on 16 vCPUs (AMD EPYC, Intel Xeon).", "rev-vdW-DF2 single point on a slab in VASP, with Bader's charges by critic2, 5 runs (60 atoms): 460 to 646 s each on 16 vCPUs (AMD EPYC, Intel Xeon).", "RPBE, BEEF-vdW and r²SCAN+rVV10 single points on a slab in VASP, 5 runs (60 atoms): 1,928 to 4,321 s each on 16 vCPUs (AMD EPYC).", "rev-vdW-DF2 test for spin in VASP, 5 runs (60 atoms): 2,893 to 5,848 s each on 16 vCPUs (AMD EPYC, Intel Xeon).", "rev-vdW-DF2 relaxation of a molecule, and its single points in four functionals, in VASP, 2 runs (2 atoms): 132 to 278 s each on 16 vCPUs (AMD EPYC, Intel Xeon)."]}